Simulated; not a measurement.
{"formula": "Zr3Fe5Co3Al", "space_group": "R3m", "property": "Bader charges", "method": {"name": "r²SCAN, with Bader's analysis of the density", "program": "our DFT code", "known_error": "In our tests on over 100 crystals, our DFT code's and VASP's mean charges of an element differed by 0.01 e in the median, and by about 0.3 e at most, in perchlorates, where our DFT code's match a calculation with all the electrons."}, "notes": ["Sites are numbered by element in the order of the structure's list, and are given only where an element's atoms differ by 0.05 e or more.", "A Bader charge is not an oxidation state: in a salt it's usually smaller, and in an alloy it also counts how the atoms share the space.", "Our own script averages the atoms' charges, and gives any maximum of the density on a bond between two like atoms of a non-metal or metalloid to those atoms.", "Electrons between the atoms, as in an electride, count as an atom's unless the density has a maximum there.", "The remaining notes are on the crystal's structure and ground state.", "r²SCAN puts the magnetic metals Cr, Fe and Co too low in energy beside many of their compounds, so one that has been made can seem unstable, most of all where that element is among its competing phases.", "r²SCAN can give a metal moments that are too large, or that the real one lacks, and can choose the wrong order."], "values": {"mean_charges_e": {"Zr": 1.39, "Fe": -0.54, "Co": -0.72, "Al": 0.67}, "charges_of_unlike_sites_e": {"Zr1": 1.42, "Zr2": 1.38, "Zr3": 1.36, "Fe1": -0.42, "Fe2": -0.52, "Fe3": -0.58}, "mean_basin_volumes_Å3": {"Zr": 13.9, "Fe": 14.2, "Co": 14.4, "Al": 12.5}}, "structure": {"cell": {"a": 4.929, "c": 23.99}, "sites": [["Zr", "3a", 0, 0, 0], ["Zr", "3a", 0, 0, 0.125], ["Zr", "3a", 0, 0, 0.5052], ["Fe", "3a", 0, 0, 0.3154], ["Fe", "3a", 0, 0, 0.8126], ["Fe", "9b", 0.1666, 0.8334, 0.8983], ["Co", "9b", 0.168, 0.832, 0.3964], ["Al", "3a", 0, 0, 0.628]], "relaxed_in": "r²SCAN", "starting_structure": "a calculated one, made by putting other elements into a structure from the Materials Project or the Crystallography Open Database and relaxing it with the learned potential PET-OMat"}, "ground_state": {"method": "r²SCAN", "program": "our DFT code", "energy_above_hull_meV_per_atom": 84, "magnetic_order": "ferrimagnetic"}, "run_times": {"this_property": ["Our DFT code, r²SCAN single point with Bader charges (12 atoms, 784 k-points, spin-polarised): 54 s on 16 vCPUs (AMD EPYC)."]}}